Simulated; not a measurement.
{"formula": "Gd2NiO4", "space_group": "I4/mmm", "property": "dielectric response", "method": {"name": "r²SCAN+U (U = 2.4 eV on Ni) finite displacements for the vibrations and the Born charges, by forces and Berry phases, and HSE06 perturbation theory for the electronic permittivity, at 0 K, in its magnetic order and averaged over that order's domains", "program": "dft", "known_error": "In our tests of this method on magnetic insulators in which HSE06 gave a value, most of them with a U, the electronic permittivity was typically 5% from the measured one (12 crystals, whose mean errors reached 10%), and the static one typically 7% (15, many measured at room temperature, whose mean errors reached 21%)."}, "notes": ["Perturbation theory here doesn't take r²SCAN with spin, so the electronic permittivity is HSE06's, on the same structure.", "The indices and the reflectance, at normal incidence, hold well below the gap and above the vibrations, and the polarisability is by Clausius and Mossotti's relation. A single permittivity is a mean over directions, and the single index and the reflectance follow from the mean electronic permittivity. The principal indices are listed lowest first, and the birefringence is their spread.", "Tensors have x along a and y in the plane of a and b, and a Born tensor is that of the atom at its site's listed position, with a row for each direction of the field. An element's sites are numbered in the structure's order.", "The listed frequencies are harmonic, at Γ and transverse, with each degenerate set given once, and a negative one is imaginary. Stability away from Γ wasn't calculated.", "The remaining notes are on the crystal's structure and ground state.", "In our tests on oxides, the gap in r²SCAN with a U missed measured ones by 0.5 eV on average, and was about as often too wide as too narrow.", "r²SCAN+U can choose the wrong magnetic order, or give one to a crystal that really has none."], "structure": {"cell": {"a": 3.799, "c": 11.915}, "sites": [["Gd", "4e", 0, 0, 0.3645], ["Ni", "2a", 0, 0, 0], ["O", "4c", 0, 0.5, 0], ["O", "4e", 0, 0, 0.1804]], "relaxed_in": "r²SCAN+U (U = 2.4 eV on Ni)", "starting_structure": "a calculated one from the Alexandria database"}, "values": {"static_permittivity": null, "electronic_permittivity": 4.65, "ionic_permittivity": null, "refractive_index": 2.16, "principal_refractive_indices": [2.121, 2.121, 2.224], "birefringence": 0.103, "reflectance_below_the_gap": 0.134, "electronic_polarisability_Å3_per_formula_unit": 11.3, "static_permittivity_tensor": null, "electronic_permittivity_tensor": [[4.5, 0, 0], [0, 4.5, 0], [0, 0, 4.94]], "born_charges_e": [{"site": "Gd", "mean": 4.05, "tensor": [[3.71, 0, 0], [0, 3.71, 0], [0, 0, 4.72]]}, {"site": "Ni", "mean": 1.67, "tensor": [[1.63, 0, 0], [0, 1.63, 0], [0, 0, 1.75]]}, {"site": "O1", "mean": -2.34, "tensor": [[-2.45, 0, 0], [0, -2.32, 0], [0, 0, -2.24]]}, {"site": "O2", "mean": -2.54, "tensor": [[-2.14, 0, 0], [0, -2.14, 0], [0, 0, -3.35]]}], "infrared_active_frequencies_cm-1": [-54, 169, 206, 273, 343, 545, 763], "permittivity_that_each_adds": null, "other_optical_frequencies_cm-1": [25, 232, 242, 259, 518], "highest_polar_longitudinal_frequency_cm-1": 795}, "ground_state": {"method": "r²SCAN+U", "program": "dft", "energy_above_hull_meV_per_atom": 144, "magnetic_order": "antiferromagnetic"}, "notes_on_the_results": {"notes": ["The static permittivity is too unsure to count as a result. A vibration at Γ is imaginary, at 54i cm⁻¹, so in r²SCAN+U the crystal would distort, unless zero-point motion or heat holds it. The ions' response holds only at a minimum. Moving the atoms along the vibration at 54i cm⁻¹ would lower the space group to Imm2 or Fmm2, or further, depending on how its components are combined. From the electrons and the real vibrations alone, the static permittivity would be 7.57 in the plane of a and b and 21.1 along c, with a mean of 12.1.", "The lowest optical vibration's kinetic energy is 78% O and 16% Gd, and the highest one's 84% O and 16% Ni.", "By site, the lowest vibration's kinetic energy is 76% O2 and 16% Gd.", "The structure's symmetry forbids piezoelectricity.", "For comparison, the crystal was relaxed again and calculated wholly in PBEsol, with a U of 6.2 eV on Ni. Its volume there is 1.3% smaller. That gives a mean electronic permittivity of 5.65 and no firm static one, with the lowest vibration at 76i cm⁻¹. That relaxation, and any run in PBEsol with phonons or Berry phases, count in this record's times, but not in its values.", "The remaining notes are on the crystal's structure and ground state.", "Another structure of this formula, one built by analogy in space group Cmce, lies 51 meV per atom below the crystal."]}, "run_times": {"this_property": ["r²SCAN+U finite-difference Γ-point phonons with their ground state (14 atoms, 96 k-points, spin-polarised): 8.3 min on 16 vCPUs (AMD EPYC).", "r²SCAN+U single point with Berry-phase polarisation, 11 runs (14 atoms, 6×6×6 k-mesh, spin-polarised): 48 s to 2.3 min each on 16 vCPUs (AMD EPYC), summing to 18 min.", "HSE06 single point (14 atoms, 36 k-points, spin-polarised): 23 s on 16 vCPUs (AMD EPYC).", "HSE06 DFPT permittivity and Born charges with their ground state (14 atoms, 36 k-points, spin-polarised): 6.5 min on 32 vCPUs (AMD EPYC).", "PBEsol+U single point, 2 runs (14 atoms, spin-polarised): 12 s (75 k-points) and 27 s (300 k-points) on 4 vCPUs (AMD EPYC).", "PBEsol+U relaxation (14 atoms, 75 k-points, spin-polarised, 6 steps): 21 s on 4 vCPUs (AMD EPYC).", "PBEsol+U single point with band energies, 2 runs (14 atoms, 300 k-points, spin-polarised): 12 s (bands at 38 k-points) and 20 s (bands at 83 k-points) on 16 vCPUs (AMD EPYC).", "PBEsol+U DFPT Γ-point phonons, permittivity and Born charges with their ground state (14 atoms, 96 k-points, 384-point k-mesh for the field's response in a reduced basis, spin-polarised): 9.1 min on 16 vCPUs (AMD EPYC).", "Together these used 13 vCPU-hours."]}}